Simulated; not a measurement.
{"formula": "BaZnP2O7", "space_group": "P-1", "property": "phonon spectrum", "method": {"name": "harmonic phonons by finite displacements in r²SCAN", "program": "The DFT code for the forces and phonopy 4.13 for the interpolation, with our own scripts for the force constants and sums", "known_error": "In our tests of r²SCAN on insulators without moments, the highest optical frequency at Γ, without any longitudinal shift, was typically 1.3% from the measured one (91 crystals) and the entropy at 298 K 1.2% (62), with nine in ten within about 6 and 4%, but one soft polar mode was 30% too low."}, "notes": ["The force constants are from frozen waves at 8 distinct wavevectors, on a superlattice that is at least 10 Å across.", "The LO–TO splitting is from Born charges and ε∞ found by perturbation theory with r²SCAN.", "The optical frequencies at Γ are without the shift of the longitudinal modes.", "The sums over the modes are given whether or not the crystal survives to each temperature, and leave out anharmonicity and thermal expansion.", "An instability between the calculated wavevectors could be missed, as could a weak one to a uniform strain.", "The Debye temperature is that of a Debye spectrum with the same mean frequency, and can lie far from the usual one, which rests on the sound waves.", "The dispersion's lines are in the reciprocal axes of the conventional cell, and run from Γ up to the wave that doubles the primitive cell. A point with * is interpolated, which is least sure for the lowest branches, and can make a real mode imaginary. At ζ = 0 the longitudinal modes have their shift for that direction.", "Wavevectors q are in the reciprocal axes of the conventional cell.", "The remaining notes are on the crystal's structure and ground state.", "The gap in r²SCAN is typically 20 to 30% too narrow, by our tests."], "structure": {"cell": {"a": 5.311, "b": 7.357, "c": 7.595, "alpha": 102.57, "beta": 92.5, "gamma": 94.11}, "sites": [["Ba", "2i", 0.2018, 0.2765, 0.4317], ["Zn", "2i", 0.2007, 0.1119, 0.8946], ["P", "2i", 0.2972, 0.7689, 0.2855], ["P", "2i", 0.2949, 0.6887, 0.8998], ["O", "2i", 0.0677, 0.8857, 0.2974], ["O", "2i", 0.1112, 0.8447, 0.9061], ["O", "2i", 0.2153, 0.5218, 0.7534], ["O", "2i", 0.2702, 0.6275, 0.0901], ["O", "2i", 0.2951, 0.6521, 0.426], ["O", "2i", 0.4315, 0.2311, 0.1031], ["O", "2i", 0.4559, 0.1087, 0.7033]], "relaxed_in": "r²SCAN", "starting_structure": "a measured one from the Crystallography Open Database"}, "values": {"has_imaginary_modes": false, "highest_frequency_cm-1": 1259, "optical_frequencies_at_gamma_cm-1": [55, 71, 75, 97, 97, 104, 114, 116, 126, 128, 133, 141, 144, 151, 158, 159, 172, 184, 192, 205, 208, 222, 230, 274, 279, 288, 300, 332, 340, 342, 350, 369, 379, 460, 462, 479, 482, 500, 501, 532, 539, 554, 561, 575, 586, 616, 617, 753, 770, 914, 916, 969, 978, 999, 1014, 1036, 1045, 1057, 1063, 1136, 1140, 1208, 1221], "highest_longitudinal_frequency_at_gamma_cm-1": 1259, "frequencies_at_zone_boundary_cm-1": {"q = (0, 1/2, 0)": [37, 47, 57, 61, 65, 88, 92, 97, 101, 101, 114, 121, 126, 132, 136, 150, 153, 161, 171, 175, 188, 197, 206, 216, 236, 241, 277, 277, 291, 296, 336, 339, 343, 345, 371, 375, 460, 461, 485, 485, 498, 504, 535, 536, 560, 560, 579, 583, 615, 619, 766, 767, 911, 918, 980, 982, 1013, 1016, 1037, 1039, 1061, 1063, 1140, 1150, 1218, 1251], "q = (0, 0, 1/2)": [41, 54, 56, 68, 81, 86, 88, 102, 105, 108, 122, 124, 129, 134, 143, 144, 152, 163, 165, 173, 182, 196, 211, 215, 216, 233, 272, 281, 291, 294, 332, 334, 342, 349, 367, 378, 463, 465, 480, 481, 503, 505, 531, 539, 563, 572, 587, 610, 616, 617, 754, 769, 916, 944, 979, 993, 1000, 1014, 1037, 1043, 1061, 1061, 1146, 1150, 1221, 1231], "q = (0, 1/2, 1/2)": [49, 54, 57, 78, 80, 86, 90, 97, 111, 114, 116, 120, 121, 128, 136, 147, 149, 152, 173, 178, 186, 197, 217, 217, 230, 239, 278, 280, 285, 298, 326, 328, 340, 349, 367, 371, 463, 464, 483, 484, 497, 509, 534, 537, 563, 578, 580, 598, 613, 617, 754, 767, 925, 928, 980, 984, 1012, 1013, 1033, 1040, 1059, 1064, 1142, 1188, 1199, 1231], "q = (1/2, 1/2, 0)": [58, 65, 76, 83, 86, 89, 97, 104, 108, 112, 122, 123, 136, 142, 146, 172, 174, 185, 188, 194, 196, 198, 219, 219, 255, 260, 261, 279, 290, 291, 331, 334, 345, 356, 384, 390, 462, 465, 477, 483, 495, 506, 534, 542, 550, 562, 583, 585, 611, 613, 758, 763, 899, 899, 969, 975, 994, 1020, 1053, 1057, 1105, 1126, 1135, 1150, 1206, 1221], "q = (1/2, 0, 0)": [60, 68, 69, 71, 81, 92, 93, 104, 113, 115, 122, 128, 135, 139, 144, 171, 176, 184, 186, 190, 197, 201, 216, 218, 256, 259, 266, 269, 289, 294, 332, 337, 346, 355, 383, 391, 464, 469, 474, 483, 501, 502, 538, 540, 552, 556, 583, 592, 611, 613, 760, 760, 898, 901, 973, 975, 1007, 1015, 1042, 1061, 1112, 1126, 1130, 1154, 1204, 1216], "q = (1/2, 0, 1/2)": [64, 64, 76, 80, 81, 88, 98, 112, 114, 120, 128, 130, 132, 136, 140, 164, 179, 183, 185, 186, 194, 197, 215, 218, 255, 258, 267, 277, 295, 296, 323, 339, 350, 352, 388, 390, 460, 462, 476, 478, 497, 499, 541, 549, 555, 574, 579, 586, 610, 612, 756, 761, 902, 902, 975, 979, 1005, 1015, 1043, 1068, 1109, 1132, 1138, 1144, 1200, 1211], "q = (1/2, 1/2, 1/2)": [65, 71, 72, 82, 89, 95, 104, 105, 110, 114, 124, 129, 130, 142, 147, 169, 176, 177, 178, 190, 190, 197, 220, 221, 254, 261, 261, 284, 292, 300, 325, 328, 349, 352, 387, 392, 460, 461, 479, 479, 494, 501, 545, 545, 559, 570, 579, 580, 611, 612, 759, 759, 900, 902, 971, 978, 995, 1019, 1057, 1059, 1113, 1133, 1135, 1141, 1206, 1209]}, "dispersion_cm-1": {"(ζ, 0, 0)": {"ζ = 0": [0, 0, 0, 55, 72, 75, 97, 100, 104, 114, 126, 128, 132, 133, 142, 144, 152, 159, 164, 172, 184, 204, 205, 213, 222, 237, 274, 279, 300, 322, 332, 342, 342, 351, 370, 379, 460, 462, 480, 482, 500, 501, 532, 539, 556, 561, 586, 591, 616, 617, 753, 770, 914, 916, 973, 978, 1006, 1014, 1036, 1045, 1063, 1130, 1136, 1148, 1221, 1222], "ζ = 1/4*": [37, 41, 66, 73, 77, 90, 100, 105, 106, 121, 123, 127, 132, 138, 143, 154, 162, 164, 176, 183, 196, 205, 208, 217, 235, 243, 270, 274, 293, 307, 332, 341, 347, 351, 375, 386, 462, 466, 476, 484, 500, 501, 536, 539, 553, 558, 585, 592, 614, 615, 754, 767, 905, 908, 974, 976, 1003, 1024, 1036, 1048, 1089, 1128, 1133, 1152, 1213, 1219], "ζ = 1/2": [60, 68, 69, 71, 81, 92, 93, 104, 113, 115, 122, 128, 135, 139, 144, 171, 176, 184, 186, 190, 197, 201, 216, 218, 256, 259, 266, 269, 289, 294, 332, 337, 346, 355, 383, 391, 464, 469, 474, 483, 501, 502, 538, 540, 552, 556, 583, 592, 611, 613, 760, 760, 898, 901, 973, 975, 1007, 1015, 1042, 1061, 1112, 1126, 1130, 1154, 1204, 1216]}, "(0, ζ, 0)": {"ζ = 0": [0, 0, 0, 55, 75, 77, 97, 99, 104, 114, 117, 126, 128, 133, 144, 149, 153, 159, 169, 172, 184, 195, 205, 222, 227, 239, 274, 281, 289, 300, 332, 340, 342, 352, 371, 379, 461, 462, 482, 488, 500, 502, 532, 540, 558, 561, 575, 586, 617, 617, 764, 770, 914, 917, 978, 982, 1011, 1014, 1039, 1045, 1057, 1063, 1136, 1151, 1221, 1251], "ζ = 1/4*": [25, 31, 40, 56, 73, 76, 92, 100, 104, 111, 113, 123, 128, 131, 138, 150, 153, 161, 170, 175, 186, 196, 205, 218, 232, 241, 275, 280, 290, 298, 333, 339, 343, 349, 371, 377, 460, 461, 483, 487, 499, 503, 533, 539, 558, 561, 577, 585, 616, 618, 764, 769, 912, 918, 979, 982, 1012, 1015, 1038, 1042, 1059, 1063, 1138, 1151, 1220, 1251], "ζ = 1/2": [37, 47, 57, 61, 65, 88, 92, 97, 101, 101, 114, 121, 126, 132, 136, 150, 153, 161, 171, 175, 188, 197, 206, 216, 236, 241, 277, 277, 291, 296, 336, 339, 343, 345, 371, 375, 460, 461, 485, 485, 498, 504, 535, 536, 560, 560, 579, 583, 615, 619, 766, 767, 911, 918, 980, 982, 1013, 1016, 1037, 1039, 1061, 1063, 1140, 1150, 1218, 1251]}, "(0, 0, ζ)": {"ζ = 0": [0, 0, 0, 55, 72, 75, 97, 97, 104, 114, 117, 126, 128, 133, 144, 147, 158, 159, 172, 180, 184, 197, 205, 213, 222, 235, 274, 279, 289, 300, 332, 340, 342, 350, 369, 379, 462, 463, 479, 482, 500, 502, 532, 539, 561, 572, 586, 609, 617, 617, 754, 770, 914, 945, 978, 992, 999, 1014, 1036, 1045, 1058, 1063, 1136, 1155, 1221, 1235], "ζ = 1/4*": [25, 31, 57, 61, 73, 82, 90, 95, 104, 110, 119, 125, 129, 132, 144, 150, 159, 161, 170, 172, 183, 196, 207, 213, 219, 235, 273, 280, 290, 297, 331, 336, 346, 347, 368, 379, 463, 464, 480, 482, 501, 504, 531, 539, 562, 572, 586, 610, 616, 617, 754, 770, 915, 945, 978, 993, 999, 1014, 1036, 1044, 1059, 1062, 1140, 1154, 1221, 1233], "ζ = 1/2": [41, 54, 56, 68, 81, 86, 88, 102, 105, 108, 122, 124, 129, 134, 143, 144, 152, 163, 165, 173, 182, 196, 211, 215, 216, 233, 272, 281, 291, 294, 332, 334, 342, 349, 367, 378, 463, 465, 480, 481, 503, 505, 531, 539, 563, 572, 587, 610, 616, 617, 754, 769, 916, 944, 979, 993, 1000, 1014, 1037, 1043, 1061, 1061, 1146, 1150, 1221, 1231]}}, "density_of_states": {"bin_width_cm-1": 100, "percent_of_modes": [11, 22, 13, 9, 8, 10, 3, 3, 0, 7, 7, 4, 3]}, "mean_frequency_cm-1": 466, "mean_frequency_by_element_cm-1": {"Ba": 96, "Zn": 175, "P": 639, "O": 510}, "debye_temperature_of_the_mean_frequency_K": 893, "widest_gap_cm-1": 134, "branch_groups": [{"branches": 34, "range_cm-1": [0, 356], "kinetic_energy_percent": {"O": 55, "Ba": 18, "Zn": 17, "P": 11}}, {"branches": 2, "range_cm-1": [366, 392], "kinetic_energy_percent": {"O": 77, "P": 16}}, {"branches": 6, "range_cm-1": [459, 509], "kinetic_energy_percent": {"O": 85, "P": 14}}, {"branches": 8, "range_cm-1": [531, 619], "kinetic_energy_percent": {"O": 75, "P": 24}}, {"branches": 2, "range_cm-1": [753, 770], "kinetic_energy_percent": {"O": 56, "P": 44}}, {"branches": 2, "range_cm-1": [898, 957], "kinetic_energy_percent": {"O": 77, "P": 23}}, {"branches": 10, "range_cm-1": [969, 1189], "kinetic_energy_percent": {"O": 70, "P": 30}}, {"branches": 2, "range_cm-1": [1199, 1259], "kinetic_energy_percent": {"O": 57, "P": 43}}], "zero_point_energy_meV_per_atom": 86.6, "vibrational_free_energy_meV_per_atom": {"50 K": 86, "100 K": 84, "200 K": 75, "298 K": 58, "600 K": -25, "1000 K": -186}, "vibrational_entropy_J_per_K_mol_atoms": {"50 K": 1.8, "100 K": 5.7, "200 K": 13.1, "298 K": 19.1, "600 K": 32.7, "1000 K": 44.3}, "isochoric_heat_capacity_J_per_K_mol_atoms": {"50 K": 3.6, "100 K": 8.0, "200 K": 13.4, "298 K": 16.8, "600 K": 21.7, "1000 K": 23.6}, "isochoric_specific_heat_at_298_K_J_per_g_K": 0.49, "mean_on_site_force_constant_N_per_m": {"Ba": 92, "Zn": 160, "P": 1018, "O": 351}, "rms_displacement_along_one_axis_at_298_K_Å": {"Ba": 0.095, "Zn": 0.097, "P": 0.082, "O": 0.105}, "rms_displacement_along_one_axis_at_0_K_Å": {"Ba": 0.038, "Zn": 0.045, "P": 0.042, "O": 0.06}, "rms_displacement_by_axis_at_298_K_Å": {"Ba": {"a": 0.1, "b": 0.1, "c": 0.089}, "Zn": {"a": 0.09, "b": 0.11, "c": 0.092}, "P": {"a": 0.078, "b": 0.09, "c": 0.077}, "O": {"a": 0.104, "b": 0.114, "c": 0.099}}}, "ground_state": {"method": "r²SCAN", "program": "dft", "energy_above_hull_meV_per_atom": 0, "magnetic_order": "none"}, "notes_on_the_results": {"notes": ["The zone's boundary is listed only where a wave doubles the cell. The softest mode there has 48% of its kinetic energy on Ba, 24% on O, 16% on Zn and 12% on P, and moves the atoms mostly along a. O moves furthest."]}, "run_times": {"this_property": ["r²SCAN single point, 298 runs: from 8 s (22 atoms, 48 k-points) to 68 s (44 atoms, 24 k-points) on 16 vCPUs (AMD EPYC), summing to 91 min.", "r²SCAN DFPT permittivity and Born charges with their ground state (22 atoms, 36 k-points, further k-points of its own for the field's response): 19 s on 16 vCPUs (AMD EPYC).", "phonopy, phonon spectrum and thermal properties from given force constants (22 atoms): 37 s on 4 vCPUs (Intel Xeon).", "phonopy, phonon density of states from given force constants (22 atoms): 16 s on 4 vCPUs (Intel Xeon).", "phonopy, phonon dispersion from given force constants (22 atoms): 3 s on 4 vCPUs (Intel Xeon).", "Together these used 24 vCPU-hours."]}}